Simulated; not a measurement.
{"formula": "Eu5Ru2O12", "space_group": "C2/m", "property": "lattice thermal conductivity", "of": {"temperature_K": 300}, "method": {"name": "the phonons' Boltzmann equation with three-phonon, four-phonon and isotope scattering but none by spins, and wave-like tunnelling between branches, on forces from r²SCAN", "program": "The DFT code, phono3py 4.13 and FourPhonon 1.3, with our own scripts for the force constants", "known_error": "In our test of r²SCAN near 300 K on 44 crystals that are bonded in three dimensions, it lay typically 13% above single crystals' measured values and 50% above polycrystals', and one in ten was off by a factor of 2. None of those was a metal or a magnet, or held hydrogen."}, "notes": ["The crystal is taken as perfectly ordered, and any mixing of its elements on one kind of site, as in a solid solution, would usually lower the conductivity, and greatly if their masses differ widely.", "The conductivity is a mean over directions, for the perfect lattice as it is at 0 K, whether or not that survives to this temperature.", "The force constants were fitted to the forces in 38 randomly displaced supercells, without the long-range forces of Born charges, for which the crystal's gap in r²SCAN is too narrow.", "The strongest bonds set the cubic forces' share, which says little of a loosely held atom.", "The carriers' medians are weighted by the heat that each mode carries, and that of the free path needn't be the product of the other two. These medians follow whichever modes still carry the heat, so more scattering can raise them.", "Branches are counted from the lowest at each wavevector.", "The phonons' mesh has 378 wavevectors, and a listed mode's share of the heat is that of all its equivalent wavevectors together. The modes nearest Γ also stand for the longer waves that the mesh misses, so their shares, and those of the lowest frequencies, depend on the mesh.", "Tunnelling between branches is in the conductivity, and is left out of the shares of the heat and of the medians.", "An element's sites are numbered in the order in which the structure lists them.", "The heat capacity and the diffusivity too are the vibrations' alone.", "Wavevectors q are in the reciprocal axes of the conventional cell.", "The remaining notes are on the crystal's structure and ground state.", "r²SCAN puts Eu's filled 4f levels too high, which narrows the gap of a compound of divalent Eu or closes it, and its volume can be 5% too small. It also binds trivalent Eu too weakly, by about 0.6 eV for each Eu atom beyond its usual error, in our test against measurement.", "Beside the open 4f shell of trivalent Ce, Eu or Yb, the gap in r²SCAN usually opens at the 4f levels, and was 4 to 8 times too narrow in our tests on five oxides.", "r²SCAN can choose the wrong magnetic order, or give one to a crystal that really has none."], "caution": "The crystal's structure or ground state is in some doubt; see the notes after the results.", "structure": {"cell": {"a": 12.561, "b": 5.849, "c": 7.495, "beta": 107.53}, "sites": [["Eu", "2a", 0, 0, 0], ["Eu", "4i", 0.3061, 0, 0.1427], ["Eu", "4i", 0.3112, 0, 0.6693], ["Ru", "4h", 0, 0.2357, 0.5], ["O", "4i", 0.0006, 0, 0.6878], ["O", "4i", 0.4993, 0, 0.3248], ["O", "8j", 0.1542, 0.2503, 0.0761], ["O", "8j", 0.1605, 0.2573, 0.5797]], "relaxed_in": "r²SCAN", "starting_structure": "a calculated one from the Open Quantum Materials Database"}, "values": {"conductivity_W_per_m_K": 8.6, "conductivity_by_axis_W_per_m_K": {"a": 7.9, "b": 10, "c": 7.2}, "principal_conductivities_W_per_m_K": [7.1, 8.2, 10], "isotopically_pure_conductivity_W_per_m_K": 8.6, "conductivity_in_100_nm_grains_W_per_m_K": 5.2, "conductivity_by_axis_within_one_100_nm_grain_W_per_m_K": {"a": 4.5, "b": 6.9, "c": 4.0}, "frequency_below_which_heat_is_carried_in_100_nm_grains_cm-1": {"50%": 77, "90%": 258}, "percent_of_heat_by_the_lowest_three_branches_in_100_nm_grains": 57, "lattice_thermal_diffusivity_mm2_per_s": 3.5, "isochoric_heat_capacity_MJ_per_m3_K": 2.43, "heat_carriers": {"median_free_path_nm": 67, "median_speed_km_per_s": 2.7, "median_lifetime_ps": 18, "percent_of_heat_capacity_that_carries_half_the_heat": 0.86}, "frequency_below_which_heat_is_carried_cm-1": {"50%": 57, "90%": 182}, "percent_of_heat_by_frequency_cm-1": {"0 to 50": 40, "50 to 100": 37, "100 to 150": 10, "150 to 200": 4, "200 to 250": 1, "250 to 300": 2, "300 to 350": 2, "over 350": 4}, "percent_of_heat_by_branch": {"1": 21, "2": 27, "3": 25, "4": 3, "5": 3, "6": 2, "7 to 57": 20}, "modes_that_carry_the_most_heat": [{"branch": 3, "at": "q = (0, 1/9, 0)", "equivalent_wavevectors": 2, "frequency_cm-1": 36, "speed_km_per_s": 5.5, "lifetime_ps": 88, "percent_of_heat": 4.0}, {"branch": 3, "at": "q = (0, 0, 1/7)", "equivalent_wavevectors": 2, "frequency_cm-1": 37, "speed_km_per_s": 5.5, "lifetime_ps": 75, "percent_of_heat": 3.6}, {"branch": 2, "at": "q = (0, 1/9, 1/7)", "equivalent_wavevectors": 4, "frequency_cm-1": 29, "speed_km_per_s": 3.0, "lifetime_ps": 120, "percent_of_heat": 3.2}, {"branch": 2, "at": "q = (1/3, 0, 0)", "equivalent_wavevectors": 2, "frequency_cm-1": 26, "speed_km_per_s": 2.7, "lifetime_ps": 150, "percent_of_heat": 2.5}, {"branch": 3, "at": "q = (1/3, 0, −1/7)", "equivalent_wavevectors": 2, "frequency_cm-1": 54, "speed_km_per_s": 5.2, "lifetime_ps": 38, "percent_of_heat": 2.2}, {"branch": 3, "at": "q = (0, 1/9, 1/7)", "equivalent_wavevectors": 4, "frequency_cm-1": 47, "speed_km_per_s": 5.0, "lifetime_ps": 30, "percent_of_heat": 2.1}, {"branch": 2, "at": "q = (0, 0, 1/7)", "equivalent_wavevectors": 2, "frequency_cm-1": 19, "speed_km_per_s": 2.8, "lifetime_ps": 150, "percent_of_heat": 1.9}, {"branch": 3, "at": "q = (1/3, 0, 0)", "equivalent_wavevectors": 2, "frequency_cm-1": 55, "speed_km_per_s": 5.6, "lifetime_ps": 23, "percent_of_heat": 1.6}], "heat_capacity_weighted_anharmonic_linewidth_percent_of_frequency": 1.3, "cubic_forces_at_classical_thermal_displacements_percent_of_harmonic": 16, "four_phonon_percent_of_heat_carrying_phonons_scattering": 3, "tunnelling_percent_of_conductivity": 4}, "ground_state": {"method": "r²SCAN", "program": "dft", "energy_above_hull_meV_per_atom": 0, "magnetic_order": "antiferromagnetic"}, "notes_on_the_results": {"notes": ["The direction of the lowest principal value lies 11° from c.", "The forces are those of the antiferromagnetic state that was calculated, at 0 K. Its spins then have less symmetry than the crystal, so the fit averages the force constants over their domains, and misses the harmonic forces by 3.5%. Heat that the spins carry is left out, and so is their scattering of phonons. That scattering would lower the lattice's part, above all where the spins are disordered. In our test at 300 K, MnF₂, MnO and MnTe, and NiO and Fe₂O₃ with a U, came out at 0.7 to 1.4 times their measured conductivities, but Cr₂O₃ at 3.4 times.", "The conductivity would be 4% higher without four-phonon scattering, and unchanged in the relaxation-time approximation.", "Our own correction for the longest sound waves, which phono3py's mesh samples poorly, gives 14% of the conductivity.", "The grains' walls are taken to scatter every phonon. The conductivity in grains includes 0.33 W/(m K) of tunnelling, which was calculated again with the walls' scattering added to the modes' widths. The values by axis within one grain include tunnelling.", "Tunnelling isn't calculated again for the mean values without four-phonon scattering and with one isotope of each element, but is held at 0.32 W/(m K).", "By the fitted force constants, the lowest optical mode at Γ is 90 cm⁻¹, moving the atoms mostly along b, with 48% of its kinetic energy on Ru, 35% on Eu (27% on Eu1) and 17% on O; and the lowest mode of the waves that double the cell, at q = (0, 0, 1/2), is 51 cm⁻¹, moving the atoms mostly along b, with 46% of its kinetic energy on Ru, 31% on Eu (26% on Eu3) and 24% on O. A mode can be low because its atoms are heavy, so these shares needn't show which atom is held most loosely.", "A separate calculation of its harmonic spectrum, by frozen waves, found no imaginary mode at its own wavevectors.", "The remaining notes are on the crystal's structure and ground state.", "Its Eu has a moment of about 6 μB, which marks it as trivalent, or nearly so. The real trivalent ion has no moment in its ground state, since its orbital moment, which is left out here, cancels its spin. r²SCAN also puts its one empty majority-spin 4f level at or just above the Fermi level, which closes any real gap or makes it far too narrow.", "In its magnetic order, a distortion strains the crystal by up to 0.7% and shifts atoms by up to 0.03 Å, which is averaged out in the structure that is given.", "The ground state leaves out spin–orbit coupling, which is strong on Ru, and can change or remove the moments, and with them the order and any gap."]}, "run_times": {"this_property": ["Drawing of randomly displaced supercells: 2 s on 4 vCPUs (Intel Xeon).", "r²SCAN single point, 41 runs (spin-polarised): from 3.4 min (114 atoms, 12 k-points) to 41 min (190 atoms, 18 k-points) on 16 vCPUs (AMD EPYC), summing to 7.2 h.", "r²SCAN single point (190 atoms, 16 k-points, spin-polarised): 12 min on 32 vCPUs (AMD EPYC).", "phono3py and FourPhonon, phonon Boltzmann transport with three-phonon scattering and randomly sampled four-phonon processes, after a fit of force constants to given forces (19 atoms, 378 three-phonon q-points): 5.6 min on 16 vCPUs (AMD EPYC).", "Together these used 124 vCPU-hours."]}}